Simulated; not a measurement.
{"formula": "Co(SO4)2", "space_group": "P1", "property": "orbital make-up of the electronic states", "method": {"name": "r²SCAN+U (U = 2.3 eV on Co), with Löwdin's projections of the states", "program": "our DFT code", "known_error": "In our tests on eleven compounds of Cr to Ni, VASP's U, which acts on other orbitals than our DFT code's, gave the d states 1 to 9 points more of the valence edge, in one made the lowest empty state another band's, and moved the d states' centre up by up to 0.4 eV and the anion's p down by up to 0.6 in the five where those were compared, while another choice of orbitals often changes a share by 10 to 60% of itself."}, "notes": ["Our DFT code projects the states on free atoms' orbitals, made orthogonal by Löwdin's method, and our own script averages over energy, so counts and shares are approximate.", "A shell's centre is the mean energy of the middle 80% of its filled states, over all its element's atoms, and its marks are the means around their 10% and 90% points. Its count includes its share of the bonds, so a formally empty shell has one too.", "What a shell has below the lowest energy that is counted, as in the 2s bands of N, O and F, is left out, so its count can be short.", "Energies are from the valence-band top, and states are counted down to −12 eV. A shell may have gaps between its marks, so its centre is a mean and needn't be a level. Weight in a distant band can pull a mark far out, and the centre too.", "The U lowers the filled states of the shell that it acts on and raises the empty ones, so these figures depend on its size.", "The shares of the highest filled and the lowest empty state are means over any states that are degenerate with them. Those within 0.3 eV can differ, since a flatter band nearby can outweigh that state.", "The rest of the states lies in shells that aren't named, such as most elements' outer s, or in no orbital, as between the atoms. Most metals' empty p shells aren't projected on, so their neighbours' counts and shares take in part of that weight.", "The remaining notes are on the crystal's structure and ground state.", "In our tests on oxides, the gap in r²SCAN with a U missed measured ones by 0.5 eV on average, and was about as often too wide as too narrow.", "r²SCAN+U can choose the wrong magnetic order, or give one to a crystal that really has none.", "With a U, an order of the d orbitals can distort a crystal far more than it really does."], "caution": "The crystal's structure or ground state is in some doubt; see the notes after the results.", "structure": {"cell": {"a": 7.982, "b": 8.011, "c": 8.853, "alpha": 116.29, "beta": 91.6, "gamma": 117.8}, "sites": [["Co", "1a", 0, 0, 0], ["Co", "1a", 0.2103, 0.3986, 0.5931], ["Co", "1a", 0.6797, 0.3714, 0.0879], ["S", "1a", 0.0875, 0.4833, 0.2812], ["S", "1a", 0.3049, 0.1728, 0.786], ["S", "1a", 0.3869, 0.1786, 0.2839], ["S", "1a", 0.5907, 0.9001, 0.7949], ["S", "1a", 0.7979, 0.8998, 0.2808], ["S", "1a", 0.8982, 0.4886, 0.7999], ["O", "1a", 0.0874, 0.5407, 0.7602], ["O", "1a", 0.1119, 0.3033, 0.1462], ["O", "1a", 0.1522, 0.5187, 0.4553], ["O", "1a", 0.1865, 0.0009, 0.1571], ["O", "1a", 0.1883, 0.0408, 0.8604], ["O", "1a", 0.1909, 0.673, 0.2664], ["O", "1a", 0.2118, 0.2799, 0.754], ["O", "1a", 0.3226, 0.034, 0.6194], ["O", "1a", 0.3555, 0.3042, 0.4566], ["O", "1a", 0.4707, 0.6747, 0.761], ["O", "1a", 0.4907, 0.3423, 0.229], ["O", "1a", 0.5011, 0.0954, 0.3124], ["O", "1a", 0.5063, 0.3521, 0.9174], ["O", "1a", 0.5437, 0.9168, 0.6413], ["O", "1a", 0.5532, 0.0444, 0.9465], ["O", "1a", 0.5945, 0.8061, 0.3009], ["O", "1a", 0.7273, 0.2895, 0.6457], ["O", "1a", 0.7961, 0.9316, 0.1301], ["O", "1a", 0.803, 0.9739, 0.8313], ["O", "1a", 0.8208, 0.7133, 0.2462], ["O", "1a", 0.8673, 0.3917, 0.2412], ["O", "1a", 0.8721, 0.6741, 0.8494], ["O", "1a", 0.8854, 0.4295, 0.9372], ["O", "1a", 0.9455, 0.0999, 0.4414]], "relaxed_in": "r²SCAN+U (U = 2.3 eV on Co)", "starting_structure": "a calculated one from the Materials Project"}, "values": {"filled_shells": {"Co 3d": {"electrons_per_atom": 6.8, "centre_eV": -4.9, "lower_mark_eV": -7.9, "upper_mark_eV": -1.5}, "S 3p": {"electrons_per_atom": 1.2, "centre_eV": -6.21, "lower_mark_eV": -7.9, "upper_mark_eV": -3.1}, "O 2p": {"electrons_per_atom": 4.8, "centre_eV": -3.17, "lower_mark_eV": -7.6, "upper_mark_eV": -0.6}}, "shares_within_0.3_eV_of_the_valence_band_top_percent": {"O 2p": 93, "Co 3d": 5, "the rest": 1}, "shares_within_0.3_eV_of_the_conduction_band_bottom_percent": {"O 2p": 93, "Co 3d": 4, "S 3p": 1, "the rest": 2}, "shares_of_the_highest_filled_state_percent": {"O 2p": 92, "Co 3d": 6, "the rest": 1}, "shares_of_the_lowest_empty_state_percent": {"O 2p": 92, "Co 3d": 5, "S 3p": 1, "the rest": 2}, "other_spins_edge_below_the_valence_band_top_eV": 0.11, "other_spins_edge_above_the_conduction_band_bottom_eV": 0.79, "top_and_bottom_have_opposite_spins": false}, "ground_state": {"method": "r²SCAN+U", "program": "our DFT code", "energy_above_hull_meV_per_atom": 141, "magnetic_order": "ferrimagnetic", "kind_of_order_is_decided_in_this_method": false}, "notes_on_the_results": {"notes": ["The remaining notes are on the crystal's structure and ground state.", "The crystal's relaxation began in space group R3 with 33 atoms in the primitive cell, and didn't keep that symmetry.", "The magnetic order is undecided, since the lowest states are too close to rank with confidence.", "The electrons with a U may settle in several states, and this is the lowest that a search found in this cell."]}, "run_times": {"this_property": ["Our DFT code, r²SCAN+U single point with density of states (33 atoms, 100 k-points, 648-point k-mesh for the density of states, spin-polarised): 24 min on 16 vCPUs (Intel Xeon)."]}}